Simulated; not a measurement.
{"formula": "Mn2VGa", "space_group": "Fm-3m", "property": "relaxed structure and ground state", "method": {"name": "vdW-DF3-opt2", "program": "VASP 6.6.1", "in_general": "The crystal is relaxed with density functional theory in VASP, a plane-wave PAW code, using vdW-DF3-opt2, a nonlocal van der Waals functional, with spin. DFT starts from a learned potential's guess (PET-MAD or PET-OMat) where that lies near the starting structure, and from the starting structure too where the guess goes far. A few collinear magnetic orders are tried wherever a moment survives, and the relaxation keeps the starting symmetry unless such an order lowers it. All this is at 0 K, for perfectly ordered crystals, without zero-point energy, spin–orbit coupling or a Hubbard U. VASP gives the energies, forces and stresses, and our own optimiser moves the atoms and the cell, with the stress corrected for the finite cutoff.", "caveats": ["This functional's exchange is a GGA's, which makes a magnetic insulator's gap far too narrow, or closes it. In our test rev-vdW-DF2 gave NiCl₂ 1.0 eV, where HSE06 gave 4.2."]}, "notes": ["This functional's exchange is a GGA's, which makes a magnetic insulator's gap far too narrow, or closes it. In our test rev-vdW-DF2 gave NiCl₂ 1.0 eV, where HSE06 gave 4.2."], "values": {"volume_Å3_per_atom": 11.99, "density_g_per_cm3": 7.98, "formation_energy_eV_per_atom": -0.239, "band_gap_eV": 0.0, "magnetic_order": "ferrimagnetic", "net_spin_moment_μB_per_formula_unit": 1.95, "largest_atomic_spin_moment_μB": 1.31}, "structure": {"cell": {"a": 5.767}, "sites": [["Mn", "8c", 0.25, 0.25, 0.25], ["V", "4a", 0, 0, 0], ["Ga", "4b", 0.5, 0.5, 0.5]], "relaxed_in": "vdW-DF3-opt2", "starting_structure": "a calculated one from the Materials Project", "before_relaxation": {"space_group": "Fm-3m", "cell": {"a": 6.058}, "sites": [["Mn", "8c", 0.25, 0.25, 0.25], ["V", "4a", 0, 0, 0], ["Ga", "4b", 0.5, 0.5, 0.5]]}}, "notes_on_the_results": {"notes": ["Relaxed Mn₂VGa: space group Fm-3m, 4 atoms in the primitive cell, 11.99 Å³ per atom, 7.98 g/cm³", "Neighbours: Mn has 4 Ga at 2.50 Å, 4 V at 2.50 Å and 6 Mn at 2.88 Å. V has 8 Mn at 2.50 Å and 6 Ga at 2.88 Å. Ga has 8 Mn at 2.50 Å and 6 V at 2.88 Å.", "Formation energy: −0.239 eV per atom, from antiferromagnetic fcc Mn (space group Fm-3m, not its usual form), bcc V (space group Im-3m) and α-Ga (space group Cmce).", "Magnetism: ferrimagnetic, with a net moment of 1.95 μB per formula unit (μ₀M = 0.474 T). Spins are opposed in all of the Mn–V pairs at 2.50 Å and in none of the Mn–Mn pairs at 2.88 Å. The moments within atomic spheres, whose radii are about 0.4 of each atom's shortest bond and so grow with it, are Mn 1.31, V −0.66 μB.", "This is the lowest state found from 14 collinear starts. On the structure relaxed from parallel spins, rougher runs with fewer k-points give the states these energies in meV per Mn or V atom, by the share of pairs that are opposed: this order (all of Mn–V at 2.50 Å and none of Mn–Mn at 2.88 Å), 0; 3/4 of Mn–V at 2.50 Å and half of Mn–Mn at 2.88 Å (0.2 μB on V), +40; 2/3 of Mn–Mn at 2.88 Å (1.0 μB on Mn and no moment on V), +46. Some spins of a parallel start turned over by themselves, so there is no relaxed parallel state to compare with. The list leaves out further states, from +62 up.", "Band gap (vdW-DF3-opt2): none, so it is a metal. The density of states at the Fermi level, averaged over about 0.1 eV, is 0.82 per eV per atom. Its spin polarisation is 91%, in favour of the minority spin."]}, "run_times": {"this_calculation": ["VASP, vdW-DF3-opt2 single point, 16 runs: from 16 s (4 atoms, 5×5×5 k-mesh, spin-polarised, light settings) to 2.8 min (8 atoms, 490 k-points, spin-polarised) on 16 vCPUs, summing to 20 min.", "The learned potential PET-OMat, finite-difference Hessian to precondition DFT's relaxation, 3 runs: from 9 s (4 atoms) to 13 s (8 atoms) on 4 vCPUs (Intel Xeon), summing to 35 s.", "VASP, vdW-DF3-opt2 relaxation, 3 runs (spin-polarised): from 76 s (4 atoms, 7×7×7 k-mesh, 3 steps) to 4.5 min (8 atoms, 192 k-points, 4 steps) on 16 vCPUs, summing to 8.1 min.", "VASP, vdW-DF3-opt2 single point with band energies (4 atoms, 13×13×13 k-mesh, bands at 96 k-points, spin-polarised): 85 s on 16 vCPUs (Intel Xeon).", "Together these used 7.8 vCPU-hours."]}}